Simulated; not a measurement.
{"property": "capture of carriers at a defect's level", "host": "orthorhombic Si₂N₂O", "formula": "Si2N2O", "space_group": "Cmc2_1", "defect": "vanadium (V, which isn't a vacancy) on a site of Si", "symbol": "V_Si", "level": "(0/-1)", "series": ["Capture at the levels of V_Si in orthorhombic Si₂N₂O", "Capture at the (0/-1) level of V_Si in orthorhombic Si₂N₂O, alone and with a neighbouring defect", "Capture at the (0/-1) level of defects on a site of Si in orthorhombic Si₂N₂O", "Capture at the (0/-1) level of V on a cation's site, in several hosts"], "method": "Every value is calculated by DFT, and not measured, in our plane-wave PAW DFT code. Each is under its method's name: the screened hybrid HSE06; DD-r²SCAN, which is r²SCAN with a share of 1/ε∞ = 0.311 of unscreened exact exchange; the middle-range hybrid HISS; or plain r²SCAN, whose gap is too narrow. The cell has 160 sites, on r²SCAN's lattice, with one mean-value k-point and smooth cutoffs centred on 510 eV (HSE06 and HISS) and 540 eV (DD-r²SCAN and r²SCAN). Each charge's start came from a search of many sites, shapes and spins in r²SCAN and HSE06. HSE06 relaxed those starts. To find two states that a downhill path joins, one charge's structure is then given the other charge and relaxed. Each method relaxed both states at those spins, and followed each along the line through the minima, with closed shells kept unpolarised. Lower electronic states were searched for at both minima's structures, and not at the other points. The points take a looser SCF tolerance than the default, which moved a test's energy by under 0.2 meV. Where the carrier leaves its orbital on the defect, the difference of the two curves is extended as a straight line. Levels have Kumagai and Oba's correction (Phys. Rev. B 89, 195205), and count from that method's own band edges. The ions beyond the cell are added, as a second vibration that a point charge displaces, to the relaxation energies, Huang–Rhys factors, light, barriers and cross-sections. Cross-sections follow Alkauskas, Yan and Van de Walle (Phys. Rev. B 90, 075202), on each method's anharmonic curves. All take HSE06's electron–phonon coupling with the bands within 26 meV of the edge, uncorrected for the cell's charge, and a point charge's Sommerfeld factor at HSE06's harmonic mean mass. That analysis is by our own code. There is no spin–orbit coupling, dispersion term, vibrational entropy or narrowing of the gap by vibrations.", "lab_check": {"result": "This kind missed most of the marks that were set before it was compared with measurements. Only its levels passed. The figures are HSE06's, mostly for Si, Ge and GaN, and no gate oxide or silicon nitride was checked.", "levels": "Passed in HSE06 and DD-r²SCAN, and missed in the other two. 55 of 57 were found, and missed by 0.13 eV on average (10% of the gap), and by up to 0.67. DD-r²SCAN's missed by 0.13, HISS's by 0.18 and r²SCAN's by 0.28. Differences within a host missed by 0.14 eV, which is 90% of their mean size, though those over 0.2 eV had the right sign in 93% of pairs. The only three in oxides (Ga₂O₃ and ZnO) were all about 0.4 eV too shallow (34 to 71% of their depth). HSE06's gaps of GaN and AlN are 8% too narrow, and the other hybrids' 5 to 16% too wide. Oxides' gaps may be further off.", "relaxation_energies": "Missed. 20 were too large by 0.17 eV on average (53% of the measured mean), as an offset and not a factor, and the other hybrids' were larger still. In GaN about 0.07 eV of that comes from how the measured ones are defined. Changes within a host were good to 28%, and those over 0.1 eV had the right sign in 96% of pairs. Ten phonon energies were 37% too low, largely as they leave out the ions beyond the cell.", "light": "Missed. All 16 energies were too low, by 0.45 eV on average (17%; DD-r²SCAN's missed by 12% and HISS's by 11%) and by up to 1.3 in ZnO, though changes over 0.2 eV within a host all had the right sign. Ten widths in GaN were within 11% on average, but their order was unreliable.", "cross_sections": "Missed badly. 30 of 44 got a value. The 16 that release under three times their relaxation energy were off by a median factor of 10, and by up to 10⁵. The other 14 were off by a median factor of about 6,000, and by up to 10¹⁰ or more, nearly all too low, as were all 7 at attractive centres.", "barriers": "Missed. The cross-sections' own had a value for only 11, which missed by 0.02 eV on average, or as much as their size. Of the 16 classical barriers on the curves, 8 were under 0.1 eV, and the rest were 0.12 to 2.3 eV. So a high barrier or a small cross-section here doesn't show that the real capture is slow."}, "known_error": "A random sample, of 69 levels of 25 defects, was repeated in HSE06 in a cell about twice as large, at one k-point. In gaps over 2 eV the levels moved by 0.3% of the gap on average, the relaxation energies by 1.5% of their mean and the barriers by 5% of theirs. In narrower gaps those were 1.3%, 7% and 27%, the last mostly in a few cases. Cross-sections typically moved under twofold, but at worst by over 10⁵ (in Ge). By the later, fuller set of those repeats, about one in nine distances between the minima, and one in seven Huang–Rhys factors, moved by 10% or more. Searching 26 crossings in all coordinates changed their barriers by about 20% of their mean, and lowered 5 by over 0.1 eV. In a small cell, VASP's HSE06 repeated 172 sums of the two relaxation energies to 0.3% of their mean in the wider gaps, and to 0.5% in the narrower. In one more it ended in another electronic state, and was 55% higher. A barrier that rests on an extended curve is rough. Searching 47 defects again, with three times the random moves, found a state that was over 0.1 eV lower at 5 of their 154 stable charges (3%), all in oxides.", "definitions": "Q is the mass-weighted distance along the straight line from the higher charge's minimum (x = 0) to the lower's (x = 1). A charge's relaxation energy is its energy at the other's structure above its own minimum. Its phonon energy is from the cell's curvature along Q about that minimum, and its Huang–Rhys factor counts the phonons in its relaxation. A barrier on the curves is the least classical energy at which the two states meet, with the carrier at its band's edge. Tunnelling or a crossing off the line can make a real activation energy far lower, and a repulsive centre's field adds to it. Marcus's is (released − λ)²/4λ, for the mean relaxation energy λ, where the two are within twofold. A capture is inverted if it releases more than the final charge's relaxation energy. Light's energies are vertical ones, between the level and that band's edge. They're given where they lie in the gap and both charges keep the carrier on the defect, and don't show that it glows. A width is at half height, for a Gaussian. It takes one vibration along the line for all those in the cell, and so is narrower than they would give wherever soft and stiff ones both take part. A cross-section is for direct capture by many phonons alone, into one final structure, and is the coefficient over √(3kT/m), with the density-of-states mass. It leaves out capture through excited or hydrogen-like states, other vibrations, Auger capture and light, so a real one can be far larger. The carrier is taken to be in its band, though many oxides trap holes by themselves. A host's atom between the sites, with an empty site beside it, has sometimes just swung aside by about 1 Å, with its bonds whole. A small v is a vacancy.", "band_gap_eV": {"HSE06": 6.6, "DD-r²SCAN": 8.05, "HISS": 7.43, "r²SCAN": 5.63}, "level_above_valence_band_eV": {"HSE06": 3.29, "DD-r²SCAN": 3.75, "HISS": 3.43, "r²SCAN": 2.93}, "distance_between_the_minima_u½Å": {"HSE06": 1.47, "DD-r²SCAN": 1.47, "HISS": 1.49, "r²SCAN": 1.41}, "longest_move_of_an_atom_Å": {"HSE06": 0.18, "DD-r²SCAN": 0.18, "HISS": 0.18, "r²SCAN": 0.18}, "part_of_each_relaxation_energy_from_ions_beyond_the_cell_eV": 0.24, "states": [{"charge": 0, "net_spin_μB": 1, "structure_in_HSE06": "One V lies on a 4-fold site of Si, with 1 O at 1.75 Å and 3 N at 1.84 to 1.85 Å.", "relaxation_energy_eV": {"HSE06": 0.94, "DD-r²SCAN": 1.02, "HISS": 1.03, "r²SCAN": 0.86}, "phonon_energy_meV": {"HSE06": 53, "DD-r²SCAN": 56, "HISS": 56, "r²SCAN": 52}, "Huang_Rhys_factor": {"HSE06": 15.0, "DD-r²SCAN": 16.0, "HISS": 16.0, "r²SCAN": 14.0}}, {"charge": -1, "net_spin_μB": 2, "structure_in_HSE06": "One V lies on a 4-fold site of Si, with 1 O at 1.81 Å and 3 N at 1.92 to 1.95 Å.", "relaxation_energy_eV": {"HSE06": 0.94, "DD-r²SCAN": 1.02, "HISS": 1.03, "r²SCAN": 0.87}, "phonon_energy_meV": {"HSE06": 51, "DD-r²SCAN": 54, "HISS": 53, "r²SCAN": 51}, "Huang_Rhys_factor": {"HSE06": 16.0, "DD-r²SCAN": 16.0, "HISS": 17.0, "r²SCAN": 14.0}}], "electron_capture": {"reaction": "V_Si(0) + e⁻ → V_Si(-1)", "centre": "neutral", "energy_released_eV": {"HSE06": 3.31, "DD-r²SCAN": 4.3, "HISS": 4.0, "r²SCAN": 2.69}, "barrier_on_the_curves_eV": {"DD-r²SCAN": "over 2.5"}, "Marcus's_barrier_eV": {"HSE06": 1.49, "DD-r²SCAN": "over 2.5", "HISS": 2.14, "r²SCAN": 0.97}, "emitted_light_eV": {"HSE06": 2.37, "DD-r²SCAN": 3.28, "HISS": 2.97, "r²SCAN": 1.83}, "its_width_at_0_K_eV": {"HSE06": 0.61, "DD-r²SCAN": 0.64, "HISS": 0.64, "r²SCAN": 0.59}, "absorbed_light_that_frees_the_carrier_eV": {"HSE06": 4.25, "DD-r²SCAN": 5.31, "HISS": 5.03, "r²SCAN": 3.56}, "doubts_on_the_cross_section": "In HSE06 the capture releases over three times its relaxation energy, where one vibration gives far too little, and other routes usually take over.", "direct_multiphonon_cross_section_at_300_K_cm²": {"HSE06": 2.1e-24, "DD-r²SCAN": "under 1e-24", "HISS": "under 1e-24", "r²SCAN": 1.8e-21}, "in_HSE06": {"coupling_eV_per_u½Å": 0.027, "coupling_taken_at": "V_Si(-1)", "Sommerfeld_factor_at_300_K": 1.0, "coefficient_at_300_K_cm³_per_s": 3.7e-17, "cross_section_cm²": {"150 K": "under 1e-24", "450 K": 1e-23}, "its_activation_energy_near_300_K_eV": 0.07}}, "hole_capture": {"reaction": "V_Si(-1) + h⁺ → V_Si(0)", "centre": "attractive", "energy_released_eV": {"HSE06": 3.29, "DD-r²SCAN": 3.75, "HISS": 3.43, "r²SCAN": 2.93}, "Marcus's_barrier_eV": {"HSE06": 1.46, "DD-r²SCAN": 1.83, "HISS": 1.39, "r²SCAN": 1.24}, "emitted_light_eV": {"HSE06": 2.34, "DD-r²SCAN": 2.73, "HISS": 2.4, "r²SCAN": 2.07}, "its_width_at_0_K_eV": {"HSE06": 0.61, "DD-r²SCAN": 0.63, "HISS": 0.64, "r²SCAN": 0.59}, "absorbed_light_that_frees_the_carrier_eV": {"HSE06": 4.23, "DD-r²SCAN": 4.77, "HISS": 4.46, "r²SCAN": 3.8}, "doubts_on_the_cross_section": "In HSE06 the capture releases over three times its relaxation energy, where one vibration gives far too little, and other routes usually take over. An attractive centre often captures much faster through its hydrogen-like states.", "direct_multiphonon_cross_section_at_300_K_cm²": {"HSE06": 1.3e-22, "DD-r²SCAN": "under 1e-24", "HISS": 1.7e-22, "r²SCAN": 2.8e-21}, "in_HSE06": {"coupling_eV_per_u½Å": 0.022, "coupling_taken_at": "V_Si(0)", "Sommerfeld_factor_at_300_K": 41.0, "coefficient_at_300_K_cm³_per_s": 1e-15, "cross_section_cm²": {"150 K": 7.3e-23, "450 K": 5.3e-22}, "its_activation_energy_near_300_K_eV": 0.06}}, "agreement_between_methods": {"the_level_lies": {"in the gap's lower half": "HSE06, DD-r²SCAN and HISS", "in the gap's upper half": "r²SCAN"}, "the_lower_barrier_on_the_curves_is": {"neither, within 0.05 eV or both too high": "HSE06", "the hole's": "DD-r²SCAN and HISS", "the electron's": "r²SCAN"}, "the_electron's_capture_is": {"inverted": "HSE06, DD-r²SCAN, HISS and r²SCAN"}, "the_hole's_capture_is": {"inverted": "HSE06, DD-r²SCAN, HISS and r²SCAN"}, "range_of_λ_among_the_hybrids_as_percent_of_its_mean": 9}, "atoms_in_HSE06": {"orbital_that_takes_the_carrier": "By Löwdin's projections at x = 0.5 and one k-point, which can make like atoms differ, it has 77% on V1 (mostly d) and 6% on N1 (mostly p), and 0% on the half of the atoms that is furthest from the defect.", "bonds_and_near_distances_that_change_most_Å_from_0_to_-1": ["N3–V1 1.847 → 1.948", "N1–V1 1.839 → 1.930", "N2–V1 1.844 → 1.922", "O1–V1 1.750 → 1.807", "N1–Si1 1.715 → 1.668", "Si2–N1 1.716 → 1.671"], "columns": "atom | place at x = 0, in Å from the defect's middle | move to x = 1, in Å | moments at x = 0 and 1, in μB | Bader charges likewise", "nearest_atoms": ["V1 | 0.00 0.00 0.00 | 0.07 0.05 -0.01 | 0.91 1.76 | 2.06 1.84", "O1 | 1.68 0.42 0.22 | 0.09 0.09 0.13 | 0.01 0.03 | -1.43 -1.51", "N1 | -0.42 -0.23 -1.77 | -0.02 0.00 -0.07 | 0.01 0.04 | -2.07 -2.23", "N2 | -1.11 1.24 0.79 | -0.07 0.03 0.01 | 0.01 0.03 | -2.11 -2.22", "N3 | -0.46 -1.62 0.75 | 0.05 -0.06 0.01 | 0.01 0.04 | -2.09 -2.23", "Si2 | -0.04 -1.75 -2.47 | -0.02 0.02 -0.01 | 0.01 0.01 | 3.24 3.24", "N4 | 4.16 1.17 0.73 | 0.10 -0.01 -0.01 | 0.00 0.00 | -2.39 -2.39"]}, "curves_in_HSE06": {"columns": "x | Q in u½Å | the cell's energy in eV above its own minimum, of V_Si(0) | of V_Si(-1). Brackets mark a point that the curve leaves out, as one charge's electrons are changing their state there or before it, and a dash one that wasn't obtained.", "points": ["-1.81 | -2.66 | 2.608 | 5.765", "-1.34 | -1.98 | 1.408 | 3.975", "-0.89 | -1.31 | 0.608 | 2.565", "-0.44 | -0.65 | 0.145 | 1.471", "0.00 | 0.00 | 0.000 | 0.701", "0.25 | 0.37 | 0.045 | 0.391", "0.50 | 0.74 | 0.179 | 0.173", "0.75 | 1.10 | 0.398 | 0.043", "1.00 | 1.47 | 0.699 | 0.000", "1.45 | 2.13 | 1.440 | 0.136", "1.95 | 2.87 | 2.532 | 0.594", "2.47 | 3.63 | 3.946 | 1.392", "3.02 | 4.44 | (5.581) | 2.591"]}, "host_crystal": {"primitive_cell_Å": ["0.0000 0.0000 4.8559", "4.4423 2.7505 0.0000", "-4.4423 2.7505 0.0000"], "supercell_matrix": [[-2, 2, 1], [-2, -2, -1], [0, -2, 1]], "nearest_image_Å": 13.5, "means_over_directions_in_r²SCAN": {"optical_permittivity": 3.21, "static_permittivity": 5.98, "mean_longitudinal_optical_phonon_meV": 130}, "masses_of_one_band_and_valley_in_HSE06": {"electron": {"density_of_states": 0.46, "harmonic_mean": 0.46}, "hole": {"density_of_states": 2.3, "harmonic_mean": 2.3}}}, "run_times": ["HSE06 relaxation and search for lower electronic states in our DFT code, 3 runs (160 atoms): 24 to 31 s each on one H100.", "HSE06 in our DFT code: both charges' relaxations, the points of both curves, and the searches for lower electronic states (160 atoms): 217 s on one H100.", "HSE06 relaxation of the perfect supercell, and band edges in the primitive cell, in our DFT code (160 atoms): 15 s on one H200.", "HSE06 electron–phonon couplings with the band edges in our DFT code (160 atoms): 158 s on one H100.", "DD-r²SCAN in our DFT code: both charges' relaxations, the points of both curves, and the searches for lower electronic states (160 atoms): 299 s on one H100.", "DD-r²SCAN relaxation of the perfect supercell, and band edges in the primitive cell, in our DFT code (160 atoms): 26 s on one H200.", "HISS in our DFT code: both charges' relaxations, the points of both curves, and the searches for lower electronic states (160 atoms): 276 s on one H100.", "HISS relaxation of the perfect supercell, and band edges in the primitive cell, in our DFT code (160 atoms): 36 s on one H200.", "r²SCAN in our DFT code: both charges' relaxations, the points of both curves, and the searches for lower electronic states (160 atoms): 735 s on 32 vCPUs (AMD EPYC 9755).", "r²SCAN relaxation of the perfect supercell, and band edges in the primitive cell, in our DFT code (160 atoms): 18 s on 32 vCPUs (AMD EPYC)."]}